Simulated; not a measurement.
{"formula": "C14H11CsO4", "space_group": "C2/c", "property": "electric field gradients and quadrupole couplings", "method": {"name": "r²SCAN+rVV10", "program": "dft", "known_error": "In our tests on 74 crystals, 83 quadrupole couplings of various elements lay typically 10% from the measured ones, and within 25% four times in five, though small ones can be far off."}, "notes": ["The gradients are for atoms at rest. Vzz is the tensor's principal value of largest size. A coupling is the size of eQVzz/h, for the isotope's tabulated quadrupole moment Q (Stone, IAEA, INDC(NDS)-0833, 2021). A site's number counts its element's sites in the structure's order.", "Our tests had no ²H. Where water or a CH₃, NH₃ or NH₄ group turns, a measured coupling is an average, and can be far smaller.", "The remaining notes are on the crystal's structure and ground state.", "The gap in r²SCAN+rVV10 is typically 20 to 30% too narrow, by our tests."], "structure": {"cell": {"a": 28.541, "b": 6.985, "c": 6.719, "beta": 100.69}, "sites": [["Cs", "4e", 0, 0.2264, 0.25], ["H", "4e", 0, 0.666, 0.25], ["H", "8f", 0.1033, 0.4402, 0.5253], ["H", "8f", 0.1448, 0.0414, 1.0088], ["H", "8f", 0.1862, 0.4524, 0.4658], ["H", "8f", 0.2285, 0.0563, 0.9551], ["H", "8f", 0.2494, 0.2608, 0.6848], ["C", "8f", 0.0694, 0.2288, 0.8098], ["C", "8f", 0.1191, 0.2394, 0.7706], ["C", "8f", 0.1308, 0.3554, 0.6179], ["C", "8f", 0.1545, 0.1306, 0.891], ["C", "8f", 0.1775, 0.3623, 0.5853], ["C", "8f", 0.2011, 0.1388, 0.8594], ["C", "8f", 0.2127, 0.2544, 0.7069], ["O", "8f", 0.0392, 0.3474, 0.7065], ["O", "8f", 0.0589, 0.114, 0.9346]], "relaxed_in": "r²SCAN+rVV10", "starting_structure": "a measured one from the Crystallography Open Database"}, "values": {"sites": {"Cs": {"Vzz_1e21_V_per_m2": 5.84, "asymmetry": 0.75, "isotope": "133Cs", "quadrupole_coupling_size_MHz": 0.484, "highest_NQR_line_MHz": 0.098}, "H1": {"Vzz_1e21_V_per_m2": 0.197, "asymmetry": 0.19, "isotope": "2H", "quadrupole_coupling_size_MHz": 0.014, "highest_NQR_line_MHz": 0.011}, "H2": {"Vzz_1e21_V_per_m2": 2.9, "asymmetry": 0.04, "isotope": "2H", "quadrupole_coupling_size_MHz": 0.2, "highest_NQR_line_MHz": 0.152}, "H3": {"Vzz_1e21_V_per_m2": 2.85, "asymmetry": 0.04, "isotope": "2H", "quadrupole_coupling_size_MHz": 0.197, "highest_NQR_line_MHz": 0.149}, "H4": {"Vzz_1e21_V_per_m2": 2.85, "asymmetry": 0.07, "isotope": "2H", "quadrupole_coupling_size_MHz": 0.197, "highest_NQR_line_MHz": 0.151}, "H5": {"Vzz_1e21_V_per_m2": 2.91, "asymmetry": 0.05, "isotope": "2H", "quadrupole_coupling_size_MHz": 0.201, "highest_NQR_line_MHz": 0.153}, "H6": {"Vzz_1e21_V_per_m2": 2.85, "asymmetry": 0.05, "isotope": "2H", "quadrupole_coupling_size_MHz": 0.197, "highest_NQR_line_MHz": 0.15}, "C1": {"Vzz_1e21_V_per_m2": 3.75, "asymmetry": 0.56}, "C2": {"Vzz_1e21_V_per_m2": 2.48, "asymmetry": 0.49}, "C3": {"Vzz_1e21_V_per_m2": 3.28, "asymmetry": 0.07}, "C4": {"Vzz_1e21_V_per_m2": 3.57, "asymmetry": 0.08}, "C5": {"Vzz_1e21_V_per_m2": 3.02, "asymmetry": 0.07}, "C6": {"Vzz_1e21_V_per_m2": 3.02, "asymmetry": 0.12}, "C7": {"Vzz_1e21_V_per_m2": 3.13, "asymmetry": 0.16}, "O1": {"Vzz_1e21_V_per_m2": 10.9, "asymmetry": 0.52, "Vzz_axis": "towards a neighbouring C", "isotope": "17O", "quadrupole_coupling_size_MHz": 6.72, "highest_NQR_line_MHz": 1.92}, "O2": {"Vzz_1e21_V_per_m2": -14.4, "asymmetry": 0.23, "Vzz_axis": "at 90° to its shortest bond (to C)", "isotope": "17O", "quadrupole_coupling_size_MHz": 8.94, "highest_NQR_line_MHz": 2.65}}}, "ground_state": {"method": "r²SCAN+rVV10", "program": "dft", "energy_above_hull_meV_per_atom": 146, "magnetic_order": "none"}, "notes_on_the_results": {"notes": ["By Löwdin's projections, O1's p orbital along the axis of Vzz holds 1.40 electrons, and the two across it 1.71 each on average; O2's p orbital along the axis of Vzz holds 1.82 electrons, and the two across it 1.48 each on average. These counts move charge from anions to cations, so they compare only between sites with like neighbours, and to about 0.03 electron. In our tests such counts followed large changes of a gradient, but not always those of about 10%."]}, "run_times": {"this_property": ["r²SCAN+rVV10 single point with electric field gradients (60 atoms, 64 k-points): 23 s on 16 vCPUs (AMD EPYC).", "r²SCAN+rVV10 single point (60 atoms, 64 k-points): 28 s on 16 vCPUs (AMD EPYC).", "Together these used 14 vCPU-minutes."]}}